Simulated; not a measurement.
{"formula": "Ba2CdGa7", "space_group": "P-4m2", "property": "relaxed structure and formation energy", "method": {"name": "r²SCAN", "program": "dft", "known_error": "On alloys and other crystals with few anions or none in our tests, it missed measured formation enthalpies by 0.05 eV per atom and volumes by 1.5% on average. Its competing phases and elements may have used any of our builds. Put on one zero, their energies agreed within 0.13 meV per atom in nine of ten, but about one magnetic run in fifty ended in another state."}, "notes": ["A learned potential took the relaxation's first steps, and DFT finished it. No distortion of lower symmetry was looked for, except any that an order of spins or orbitals brings, so the crystal may be unstable against one.", "The hull is built from a list of measured and predicted phases of these elements, in the same method. Most of those were relaxed by a learned potential and then loosely by DFT, which in a few left the potential's cell as it was.", "The states at the Fermi level are averaged over about 0.1 eV.", "A label such as Ga1 counts that element's sites, in the structure's order.", "The formation energy is relative to bcc Ba, hcp Cd and α-Ga.", "Our list of phases has no other structure of this formula, so none was compared."], "structure": {"cell": {"a": 4.583, "c": 10.952}, "sites": [["Ba", "2g", 0, 0.5, 0.2569], ["Cd", "1a", 0, 0, 0], ["Ga", "1b", 0.5, 0.5, 0], ["Ga", "1c", 0.5, 0.5, 0.5], ["Ga", "1d", 0, 0, 0.5], ["Ga", "2g", 0, 0.5, 0.6258], ["Ga", "2g", 0, 0.5, 0.8637]], "relaxed_in": "r²SCAN", "before_relaxation": {"source": "a calculated one from the Alexandria database", "space_group": "P-4m2", "cell": {"a": 4.665, "c": 10.981}, "sites": [["Ba", "2g", 0, 0.5, 0.2565], ["Cd", "1a", 0, 0, 0], ["Ga", "1b", 0.5, 0.5, 0], ["Ga", "1c", 0.5, 0.5, 0.5], ["Ga", "1d", 0, 0, 0.5], ["Ga", "2g", 0, 0.5, 0.6259], ["Ga", "2g", 0, 0.5, 0.865]]}}, "values": {"formation_energy_eV_per_atom": -0.479, "energy_above_hull_meV_per_atom": 8, "cohesive_energy_eV_per_atom": 2.98, "band_gap_eV": 0.0, "states_at_fermi_level_per_eV_per_atom": 0.31, "unenhanced_sommerfeld_coefficient_mJ_per_K2_per_mol_of_atoms": 0.72, "density_g_per_cm3": 6.32, "volume_Å3_per_atom": 23.01, "magnetic_order": "none", "dimensions_of_bonding": 3, "is_polar": false, "nearest_neighbours_Å": {"Ga–Ga": 2.61, "Cd–Ga": 2.73, "Ba–Ga": 3.49}, "neighbours": {"Ba": "14 Ga at 3.49 to 3.63 Å and 2 Cd at 3.63 Å", "Cd": "8 Ga (4 at 2.73 and 4 at 3.24 Å) and 4 Ba at 3.63 Å [distorted cuboctahedron]", "Ga1": "4 Ga at 2.73 Å, 4 Cd at 3.24 Å and 4 Ba at 3.63 Å [distorted cuboctahedron]", "Ga2 and Ga3": "8 Ga (4 at 2.67 and 4 at 3.24 Å) and 4 Ba at 3.51 Å", "Ga4": "5 Ga (1 at 2.61 and 4 at 2.67 Å) and 4 Ba at 3.49 Å", "Ga5": "3 Ga (1 at 2.61 and 2 at 2.73 Å), 2 Cd at 2.73 Å and 4 Ba at 3.50 Å"}, "lowest_mixture_of_other_formulas": [{"formula": "BaGa4", "space_group": "I4/mmm", "share_of_atoms": 0.75, "formation_energy_eV_per_atom": -0.509, "structure_is_from": "the Materials Project"}, {"formula": "BaCd2Ga2", "space_group": "I4/mmm", "share_of_atoms": 0.25, "formation_energy_eV_per_atom": -0.424, "structure_is_by_analogy": true}], "energy_above_that_mixture_meV_per_atom": 8}, "notes_on_the_results": {"notes": ["The relaxed crystal is itself among the listed phases, one from Alexandria.", "No moments survive from a start with parallel spins."]}, "run_times": {"relaxation_and_ground_state": ["The learned potential PET-MAD, first guess at the structure, which DFT may not use (10 atoms): 11 s on 4 vCPUs (Intel Xeon).", "r²SCAN single point, 4 runs (10 atoms): from 9 s (144 k-points, light settings) to 30 s (384 k-points) on 4 vCPUs, summing to 78 s.", "r²SCAN relaxation, 2 runs (10 atoms, 4 steps): 17 s (192 k-points) and 46 s (384 k-points) on 4 vCPUs (Intel Xeon).", "r²SCAN single point with band energies (10 atoms, 196 k-points, bands at 111 k-points): 41 s on 4 vCPUs (Intel Xeon 6975P-C).", "Together these used 13 vCPU-minutes."]}}